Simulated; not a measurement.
{"formula": "Pd8AlSe2", "space_group": "C2/m", "property": "relaxed structure and formation energy", "method": {"name": "r²SCAN", "program": "dft", "known_error": "On alloys and other crystals with few anions or none in our tests, it missed measured formation enthalpies by 0.05 eV per atom and volumes by 1.5% on average. Its competing phases and elements may have used any of our builds. Put on one zero, their energies agreed within 0.13 meV per atom in nine of ten, but about one magnetic run in fifty ended in another state."}, "notes": ["DFT took every step of the relaxation. No distortion of lower symmetry was looked for, except any that an order of spins or orbitals brings, so the crystal may be unstable against one.", "The hull is built from a list of measured and predicted phases of these elements, in the same method. Most of those were relaxed by a learned potential and then loosely by DFT, which in a few left the potential's cell as it was.", "In our tests the cohesive energies of 22 transition metals missed by 0.4 eV per atom on average, and a compound carries its elements' errors in proportion.", "The states at the Fermi level are averaged over about 0.1 eV.", "A label such as Pd1 counts that element's sites, in the structure's order.", "The formation energy is relative to fcc Pd (ferromagnetic in r²SCAN, unlike the real metal; the moments lower that metal by about 10 meV per Pd atom), fcc Al and trigonal Se.", "Our list of phases has no other structure of this formula, so none was compared."], "caution": "Some of these results are doubtful; see the notes after them.", "values": {"formation_energy_eV_per_atom": -0.349, "energy_above_hull_meV_per_atom": 52, "cohesive_energy_eV_per_atom": 4.12, "band_gap_eV": 0.0, "states_at_fermi_level_per_eV_per_atom": 0.44, "unenhanced_sommerfeld_coefficient_mJ_per_K2_per_mol_of_atoms": 1.03, "density_g_per_cm3": 10.03, "volume_Å3_per_atom": 15.6, "magnetic_order": "none", "dimensions_of_bonding": 3, "is_polar": false, "nearest_neighbours_Å": {"Pd–Se": 2.46, "Pd–Al": 2.53}, "neighbours": {"Pd1": "2 Se at 2.51 Å, 1 Al at 2.63 Å and 7 Pd at 2.77 to 3.07 Å", "Pd2": "3 Se (1 at 2.46 and 2 at 2.76 Å), 1 Al at 2.59 Å and 8 Pd at 2.78 to 3.09 Å", "Pd3": "3 Se (1 at 2.54 and 2 at 2.90 Å), 8 Pd at 2.80 to 3.09 Å and 2 Al at 3.18 Å", "Pd4": "1 Se at 2.50 Å, 2 Al at 2.53 Å and 7 Pd at 2.77 to 2.93 Å [1 more Se at 3.27 Å]", "Al": "12 Pd (8 at 2.53 to 2.63 and 4 at 3.18 Å)", "Se": "9 Pd at 2.46 to 2.90 Å"}, "lowest_mixture_of_other_formulas": [{"formula": "Pd5Al", "space_group": "Pnma", "share_of_atoms": 0.545, "formation_energy_eV_per_atom": -0.463, "structure_is_from": "the Materials Project"}, {"formula": "Pd7Se4", "space_group": "P2_12_12", "share_of_atoms": 0.297, "formation_energy_eV_per_atom": -0.302, "structure_is_from": "the Materials Project"}, {"formula": "Pd17Se15", "space_group": "Pm-3m", "share_of_atoms": 0.157, "formation_energy_eV_per_atom": -0.375, "structure_is_from": "the Materials Project"}], "energy_above_that_mixture_meV_per_atom": 52, "lower_form_from_a_second_start": {"space_group": "C2/m", "cell": {"a": 15.002, "b": 4, "c": 6.157, "beta": 110.24}, "sites": [["Pd", "4i", 0.0883, 0, 0.4582], ["Pd", "4i", 0.1768, 0, 0.9544], ["Pd", "4i", 0.3654, 0, 0.7923], ["Pd", "4i", 0.4616, 0, 0.2515], ["Al", "2a", 0, 0, 0], ["Se", "4i", 0.3124, 0, 0.3376]]}}, "structure": {"cell": {"a": 14.287, "b": 4.131, "c": 6.371, "beta": 114.08}, "sites": [["Pd", "4i", 0.0894, 0, 0.452], ["Pd", "4i", 0.1738, 0, 0.9608], ["Pd", "4i", 0.3232, 0, 0.722], ["Pd", "4i", 0.468, 0, 0.1912], ["Al", "2a", 0, 0, 0], ["Se", "4i", 0.3268, 0, 0.3272]], "relaxed_in": "r²SCAN", "before_relaxation": {"source": "a calculated one from the Alexandria database", "space_group": "C2/m", "cell": {"a": 14.34, "b": 4.201, "c": 6.391, "beta": 114.02}, "sites": [["Pd", "4i", 0.0894, 0, 0.4509], ["Pd", "4i", 0.1739, 0, 0.9596], ["Pd", "4i", 0.321, 0, 0.7207], ["Pd", "4i", 0.4683, 0, 0.1913], ["Al", "2a", 0, 0, 0], ["Se", "4i", 0.3271, 0, 0.3284]]}}, "notes_on_the_results": {"notes": ["Through its 2 Se, Pd1 shares edges with 2 Pd, and corners with 12 Pd (Pd–Se–Pd 69 to 149°). Through their 3 Se, Pd2 and Pd3 each share edges with 4 Pd, and corners with 16 Pd (Pd–Se–Pd 63 to 149°). Through its 1 Se, Pd4 shares corners with 8 Pd (Pd–Se–Pd 63 to 134°). That count leaves out Al.", "Started from a learned potential's guess instead, DFT relaxes the crystal into another form, with space group C2/m and 15.76 Å³ per atom, which is 11 meV per atom lower, and which the energy above the hull doesn't count.", "Neighbours in that form: Pd1 has 2 Se at 2.55 Å, 1 Al at 2.67 Å and 8 Pd at 2.75 to 2.95 Å. Pd2 has 3 Se (1 at 2.53 and 2 at 2.73 Å), 8 Pd (7 at 2.74 to 2.88 and 1 at 3.31 Å) and 1 Al at 2.76 Å. Pd3 has 3 Se (1 at 2.63 and 2 at 3.21 Å), 7 Pd (6 at 2.69 to 2.76 and 1 at 3.31 Å) and 2 Al at 2.82 Å [1 more Se at 3.71 Å]. Pd4 has 1 Se at 2.47 Å, 9 Pd at 2.69 to 2.95 Å and 2 Al at 2.71 Å. Al has 12 Pd at 2.67 to 2.82 Å [cuboctahedron]. Se has 9 Pd (7 at 2.47 to 2.73 and 2 at 3.21 Å).", "The other values and the later notes are of the crystal, and not of that form.", "No lower state came from starting with parallel spins."]}, "run_times": {"relaxation_and_ground_state": ["The learned potential PET-MAD, first guess at the structure, which DFT may not use (11 atoms): 16 s on 4 vCPUs (AMD EPYC).", "r²SCAN single point, 4 runs (11 atoms): from 33 s (60 k-points, spin-polarised) to 38 s (200 k-points, light settings) on 4 vCPUs (Intel Xeon), summing to 2.4 min.", "r²SCAN single point, 6 runs (11 atoms): from 7 s (200 k-points, spin-polarised, light settings) to 15 s (512 k-points) on 16 vCPUs (AMD EPYC), summing to 57 s.", "r²SCAN relaxation, 4 runs (11 atoms): from 5 s (96 k-points, 4 steps) to 35 s (512 k-points, 6 steps) on 16 vCPUs (AMD EPYC), summing to 70 s.", "r²SCAN single point with band energies (11 atoms, 270 k-points, bands at 372 k-points): 18 s on 16 vCPUs (AMD EPYC).", "Together these used 49 vCPU-minutes."]}}